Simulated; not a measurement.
{"material": "amorphous Si₉₅Ti₅ oxynitride with 23% N", "family": "silicate, aluminate and oxynitride glasses", "design": {"Al": 0, "Mg": 0, "Sr": 0, "La": 0, "Y": 0, "Sc": 0, "Ta": 0, "Ti": 5, "nitrogen": 23}, "nominal_atomic_percent": {"Si": 34.01, "Ti": 1.79, "O": 49.44, "N": 14.77}, "method": "A learned potential (a NEP fitted to r²SCAN) cooled 16 melts of about 400 atoms from 4199 K at 7 K/ps in LAMMPS. Anions were kept from pairing in the melts, and any percentage of N in the name is of the anions. The densities and neighbours are the potential's, at 300 K, over the 16 that stayed amorphous. The mean coordination counts the anions around a cation, which lie within 2.1 Å of Si and 2.55 Å of Ti, or 0.1 Å more for nitrogen. The neighbours are counted in the same way. The rest are means over small cells, which the potential quenched faster. r²SCAN in the DFT code relaxed the atoms without spin, in a cell whose volume the potential had set, and HSE06 was run on the result. A gap lies between a cell's highest filled and lowest empty levels at Γ, so tail and defect states count. The formation energy is from the elements' crystals and O₂ and N₂ molecules, with no correction. The quench is many orders of magnitude faster than any real melt's, and the glass has no hydrogen or pores, so a deposited film may be denser or lighter. This composition may crystallise, unmix or lose nitrogen when it is really melted.", "check_against_measurements": {"summary": "This method's density was compared with 56 measurements on bulk silicate, aluminate and oxynitride glasses, of which 23 were new after the potential's last refit. It was 4% low on average and 11% low at worst, in the only glass with Ta, and a change between two glasses was off by 3.7% (root mean square). Only one glass had Ti, and every one with nitrogen also had Mg, Sr, Sc, Y or La. The number density is the same quantity over the known mean mass, so it has the same errors. No deposited film was compared, and nor was any gap, formation energy or coordination number.", "properties": {"density": {"bar": "met", "least_change_taken_as_resolved": "8%"}, "number density": {"bar": "met", "least_change_taken_as_resolved": "8%"}}}, "density_g_per_cm3": {"mean": 2.498, "standard_error": 0.009}, "atoms_per_nm3": {"mean": 73.792, "standard_error": 0.272}, "mean_coordination": {"mean": 4.029, "standard_error": 0.004}, "formation_energy_ev_per_atom": {"mean": -2.4, "standard_error": 0.007}, "r2scan_gap_ev": {"mean": 2.284, "standard_error": 0.261}, "hse06_gap_ev": {"mean": 3.426, "standard_error": 0.277}, "each_glass_density_g_per_cm3": [2.444, 2.503, 2.59, 2.5, 2.433, 2.539, 2.499, 2.506, 2.528, 2.487, 2.508, 2.47, 2.487, 2.509, 2.477, 2.482], "neighbours": {"Si": {"O": {"number": 2.799, "distance_angstrom": 1.632}, "N": {"number": 1.202, "distance_angstrom": 1.737}}, "Ti": {"O": {"number": 2.833, "distance_angstrom": 1.923}, "N": {"number": 1.746, "distance_angstrom": 2.02}}}, "small_cells": {"asked": 6, "relaxed": 6, "with_hse06": 6, "whose_relaxation_ended_early": 0, "with_crystalline_order": 0}, "run_times": ["a learned potential's quench at 7 K/ps in LAMMPS, 4 melts to a run, 4 runs (397 to 402 atoms): 3,921 to 4,341 s each on 4 vCPUs (AMD EPYC).", "a learned potential's quench of 6 small cells in LAMMPS (81 atoms): 338 s on 4 vCPUs (AMD EPYC).", "r²SCAN relaxation, 6 runs (81 atoms): 39 to 131 s each on 16 vCPUs (Intel Xeon).", "r²SCAN single point, 6 runs (81 atoms): 5 to 15 s each on 16 vCPUs (AMD EPYC, Intel Xeon).", "HSE06 single point, 6 runs (81 atoms): 22 to 41 s each on 16 vCPUs (Intel Xeon)."]}